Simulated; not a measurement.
{"formula": "NaCl·2H2O", "space_group": "P2_1/c", "property": "refractive index and optical absorption", "method": {"name": "r²SCAN+rVV10 by independent particles, moved to HSE06's gap, without excitons, local fields, phonons or spin–orbit coupling", "program": "dft", "known_error": "In our tests on 54 crystals with direct gaps over 1.2 eV, it missed the refractive index measured below the gap by 3% on average, while Abbe numbers were about a quarter too high, and absorption near the edge was often only half the measured."}, "notes": ["Local fields would lower the index and the absorption most for light polarised perpendicular to its layers. In our tests on four layered semiconductors, that index less the one within the layers was 0.2 to 0.6 too high, so a large birefringence may be half the real one, and a small one many times too small or of the wrong sign.", "The onsets share the error of HSE06's gap. In our tests on 19 crystals other than halides to which it gave over 6 eV, HSE06 missed the measured gap, mostly an edge of absorption, by 0.65 eV on average, and was usually too narrow.", "The remaining notes are on the crystal's structure and ground state.", "The gap in r²SCAN+rVV10 is typically 20 to 30% too narrow, by our tests."], "structure": {"cell": {"a": 6.281, "b": 10.021, "c": 6.423, "beta": 115.24}, "sites": [["Na", "4e", 0.0183, 0.1692, 0.4535], ["O", "4e", 0.2156, 0.6785, 0.8296], ["O", "4e", 0.2319, 0.0101, 0.7345], ["H", "4e", 0.2248, 0.5874, 0.7798], ["H", "4e", 0.2527, 0.0418, 0.8856], ["H", "4e", 0.3744, 0.6955, 0.9451], ["H", "4e", 0.386, 0.5212, 0.2536], ["Cl", "4e", 0.2904, 0.122, 0.2159]], "relaxed_in": "r²SCAN+rVV10", "starting_structure": "a measured one from the Crystallography Open Database"}, "values": {"refractive_index_at_long_wavelengths": 1.5, "electronic_permittivity": 2.26, "refractive_index_at_589_nm": 1.52, "birefringence_at_long_wavelengths": 0.007, "birefringence_at_589_nm": 0.008, "abbe_number": 58, "onset_of_direct_absorption_at_1_per_μm_eV": 6.71, "onset_above_band_gap_eV": 0.07, "onset_of_direct_absorption_at_10_per_μm_eV": 7.34, "direct_absorption_at_589_nm_per_μm": 0, "efficiency_of_an_ideal_solar_cell_0.5_μm_thick_by_direct_absorption_percent": 0.0}, "ground_state": {"method": "r²SCAN+rVV10", "program": "dft", "energy_above_hull_meV_per_atom": 6, "magnetic_order": "none"}, "notes_on_the_results": {"notes": ["Every transition is moved up by 0.95 eV, which makes the least direct gap 6.66 eV, as in HSE06. The band gap in HSE06 is 6.63 eV, and without phonons nothing is absorbed between the two.", "The transition across r²SCAN+rVV10's least direct gap, at Γ, is weak: its Kane energy 2|p|²/m is 0.93 eV, as a mean over polarisations. The first transition at that point whose mean Kane energy is 1 eV or more lies 0.03 eV higher.", "Some polarisation reaches 1 per μm at 6.68 eV, and at 6.86 eV all of them do, a spread of 0.18 eV. The first polarisation lies along b and the last at 11° from a, 90° apart.", "Up to 14 eV, the mean ε₂, smoothed, has peaks of 2.4 at 10.2 eV, 3.0 at 11.5 eV and 3.1 at 12.4 eV."]}, "run_times": {"this_property": ["HSE06 single point with band energies (32 atoms, 18 k-points, bands at 7 k-points): 26 s on 16 vCPUs (AMD EPYC).", "r²SCAN+rVV10 single point with independent-particle optics, 2 runs (32 atoms, 48 k-points): 18 s (1 k-point for the optics, 60 empty bands) and 2.7 min (90 empty bands) on 16 vCPUs (AMD EPYC).", "Together these used 55 vCPU-minutes."]}}